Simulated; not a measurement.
{"formula": "Ti2MnCoIr2Ga2", "space_group": "P-4m2", "property": "relaxed structure and formation energy", "method": {"name": "r²SCAN", "program": "dft", "known_error": "On magnetic metals in our tests, it missed measured formation enthalpies by 0.08 eV per atom and volumes by 2% on average. Its competing phases and elements may have used one too. Put on one zero, their energies agreed within 0.13 meV per atom in nine of ten, but about one magnetic run in fifty ended in another state."}, "notes": ["A learned potential took the relaxation's first steps, and DFT finished it. No distortion of lower symmetry was looked for, except any that an order of spins or orbitals brings, so the crystal may be unstable against one.", "The values with spin–orbit coupling rest on a further run, with no atom moved and the spins started along c. All the others leave it out.", "The hull is built from a list of measured and predicted phases of these elements, in the same method. Most of those were relaxed by a learned potential and then loosely by DFT, which in a few left the potential's cell as it was.", "In our tests the cohesive energies of 22 transition metals missed by 0.4 eV per atom on average, and a compound carries its elements' errors in proportion.", "The states at the Fermi level are averaged over about 0.1 eV.", "A label such as Ir1 counts that element's sites, in the structure's order.", "Our list of phases has no other structure of this formula, so none was compared.", "r²SCAN puts the magnetic metals Cr, Fe and Co too low in energy beside many of their compounds, so one that has been made can seem unstable, most of all where that element is among its competing phases. In our tests, the formation energies of CoSb, Co₂P, Zr₂Co, HfCo₂, FeGe, FeSi and Cr₃Si lay about 0.1 to 0.2 eV per atom above measured ones, but those of Pt's alloys with Cr or Fe (CrPt₃, FePt, FePt₃ and Fe₃Pt) lay about as far below.", "r²SCAN can give a metal moments that are too large, or that the real one lacks, and can choose the wrong order."], "values": {"formation_energy_eV_per_atom": -0.685, "energy_above_hull_meV_per_atom": 17, "cohesive_energy_eV_per_atom": 5.34, "band_gap_eV": 0.0, "states_at_fermi_level_per_eV_per_atom": 0.3, "unenhanced_sommerfeld_coefficient_mJ_per_K2_per_mol_of_atoms": 0.72, "density_g_per_cm3": 10.9, "volume_Å3_per_atom": 13.96, "magnetic_order": "ferrimagnetic", "kind_of_order_is_decided_in_this_method": true, "net_moment_μB_per_formula_unit": 1.78, "formation_energy_with_spin_orbit_eV_per_atom": -0.678, "band_gap_with_spin_orbit_eV": 0.0, "states_at_fermi_level_with_spin_orbit_per_eV_per_atom": 0.31, "dimensions_of_bonding": 3, "is_polar": false, "nearest_neighbours_Å": {"Ti–Co": 2.59, "Ti–Ir": 2.59, "Co–Ga": 2.6, "Ir–Ga": 2.6, "Mn–Ga": 2.65}, "neighbours": {"Ti": "2 Co at 2.59 Å, 4 Ir (2 at 2.59 and 2 at 2.66 Å), 2 Mn at 2.66 Å and 5 Ga (1 at 2.99 and 4 at 3.00 Å)", "Mn": "4 Ga at 2.65 Å, 4 Ti at 2.66 Å and 6 Ir (4 at 3.00 and 2 at 3.10 Å)", "Co": "4 Ti at 2.59 Å, 4 Ga at 2.60 Å and 6 Ir (4 at 3.00 and 2 at 3.10 Å)", "Ir1": "4 Ga at 2.65 Å, 4 Ti at 2.66 Å, 4 Mn at 3.00 Å and 2 Co at 3.10 Å", "Ir2": "4 Ti at 2.59 Å, 4 Ga at 2.60 Å, 4 Co at 3.00 Å and 2 Mn at 3.10 Å", "Ga": "2 Co at 2.60 Å, 4 Ir (2 at 2.60 and 2 at 2.65 Å), 2 Mn at 2.65 Å and 5 Ti (1 at 2.99 and 4 at 3.00 Å)"}, "lowest_mixture_of_other_formulas": [{"formula": "TiIrGa", "space_group": "P-62m", "share_of_atoms": 0.562, "formation_energy_eV_per_atom": -0.865, "structure_is_from": "Alexandria"}, {"formula": "Mn2Co", "space_group": "I4/mmm", "share_of_atoms": 0.188, "formation_energy_eV_per_atom": -0.227, "structure_is_from": "our own calculations"}, {"formula": "Co2TiGa", "space_group": "Fm-3m", "share_of_atoms": 0.125, "formation_energy_eV_per_atom": -0.509, "structure_is_from": "the Materials Project"}, {"formula": "Ir2TiGa", "space_group": "I4/mmm", "share_of_atoms": 0.125, "formation_energy_eV_per_atom": -0.874, "structure_is_from": "OQMD"}], "energy_above_that_mixture_meV_per_atom": 17}, "structure": {"cell": {"a": 4.247, "c": 6.192}, "sites": [["Ti", "2g", 0, 0.5, 0.2595], ["Mn", "1a", 0, 0, 0], ["Co", "1c", 0.5, 0.5, 0.5], ["Ir", "1b", 0.5, 0.5, 0], ["Ir", "1d", 0, 0, 0.5], ["Ga", "2g", 0, 0.5, 0.7428]], "relaxed_in": "r²SCAN", "before_relaxation": {"source": "a calculated one from the Open Quantum Materials Database", "space_group": "P-4m2", "cell": {"a": 4.248, "c": 6.015}, "sites": [["Ti", "2g", 0, 0.5, 0.2459], ["Mn", "1a", 0, 0, 0], ["Co", "1c", 0.5, 0.5, 0.5], ["Ir", "1b", 0.5, 0.5, 0], ["Ir", "1d", 0, 0, 0.5], ["Ga", "2g", 0, 0.5, 0.7512]]}}, "notes_on_the_results": {"notes": ["The formation energy is relative to ω-Ti (lower in r²SCAN than its usual form), antiferromagnetic δ-Mn (lower in r²SCAN than its usual form), ferromagnetic fcc Co (lower in r²SCAN than its usual form), fcc Ir and α-Ga."]}, "run_times": {"relaxation_and_ground_state": ["The learned potential PET-OMat, first guess at the structure, which DFT may not use (8 atoms): 11 s on 4 vCPUs (AMD EPYC).", "r²SCAN single point (8 atoms, 96 k-points, spin-polarised): 29 s on 4 vCPUs (AMD EPYC).", "r²SCAN relaxation, 4 runs (spin-polarised): from 19 s (8 atoms, 360 k-points, 6 steps) to 94 s (16 atoms, 180 k-points, 7 steps) on 16 vCPUs (AMD EPYC), summing to 3.0 min.", "r²SCAN single point, 7 runs (8 atoms, spin-polarised): from 23 s (392 k-points, light settings) to 51 s (768 k-points) on 4 vCPUs (AMD EPYC), summing to 3.9 min.", "r²SCAN single point, 6 runs (spin-polarised, light settings): from 16 s (16 atoms, 200 k-points) to 45 s (32 atoms, 100 k-points) on 16 vCPUs (AMD EPYC), summing to 2.8 min.", "r²SCAN single point with band energies (8 atoms, 768 k-points, bands at 193 k-points, spin-polarised): 28 s on 16 vCPUs (AMD EPYC).", "r²SCAN single point with density of states (8 atoms, 245 k-points, 1,960-point k-mesh for the density of states, spin-polarised): 7 s on 16 vCPUs (AMD EPYC).", "r²SCAN+SOC single point with density of states (8 atoms, 245 k-points, 1,960-point k-mesh for the density of states): 1.8 min on 16 vCPUs (AMD EPYC).", "Together these used 2.5 vCPU-hours."]}}